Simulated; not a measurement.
{"formula": "Rb2MgNiH6", "space_group": "P-3m1", "property": "magnetic ground state among collinear orders", "method": {"name": "r²SCAN", "program": "dft", "known_error": "On insulators without a U in our tests, it told rightly whether a magnet has a net moment or is an antiferromagnet in 124 of 135, missed measured ordered moments by 0.4 μB on average, and gave an order to 9 of 22 that really have none. Its competing phases and elements may have used any of our builds. Put on one zero, their energies agreed within 0.13 meV per atom in nine of ten, but about one magnetic run in fifty ended in another state."}, "notes": ["The moments are spins alone, and a site's is that within a sphere whose radius is about 0.4 of its atom's shortest bond."], "caution": "Some of these results are doubtful; see the notes after them.", "structure": {"cell": {"a": 6.007, "c": 4.847}, "sites": [["Rb", "2d", "1/3", "2/3", 0.2867], ["Mg", "1a", 0, 0, 0], ["Ni", "1b", 0, 0, 0.5], ["H", "6i", 0.1326, 0.8674, 0.7108]], "relaxed_in": "r²SCAN", "starting_structure": "a calculated one from the Alexandria database"}, "values": {"magnetic_order": "antiferromagnetic", "kind_of_order_is_decided_in_this_method": true, "net_moment_μB_per_formula_unit": 0.0, "site_moments_μB": {"Ni": [1.12, -1.12], "H": [0.03, -0.03]}, "list_of_orders": [{"order": "the ground state's order (spins opposed in all of the Ni–Ni pairs at 4.85 Å and 2/3 at 6.00 Å)", "energy_meV_per_magnetic_atom": -77}, {"order": "spins opposed in all of the Ni–Ni pairs at 4.85 Å and none at 6.00 Å", "energy_meV_per_magnetic_atom": -57}, {"order": "spins opposed in none of the Ni–Ni pairs at 4.85 Å and 2/3 at 6.00 Å", "energy_meV_per_magnetic_atom": -26}, {"order": "parallel spins", "energy_meV_per_magnetic_atom": 0}]}, "ground_state": {"method": "r²SCAN", "program": "dft", "energy_above_hull_meV_per_atom": 39}, "notes_on_the_results": {"notes": ["By their coarse meshes of k-points, the list's energies can be several meV off.", "Spins are opposed in all of the Ni–Ni pairs at 4.85 Å and in 2/3 at 6.01 Å. The spins form alternating (011) layers, 3.5 Å apart.", "This is the lowest state found from five collinear starts. The list's distances and energies, per Ni, are from rougher runs with fewer k-points, on the structure relaxed from parallel spins. With the two compared states relaxed and with the full k-points, this state lies 79 meV per Ni below parallel spins. The list leaves out the state without moments, which lies at +540.", "By our own fit to the orders' energies, the couplings compete. So a non-collinear order, which this search leaves out, is likely to be lower.", "In its magnetic order, a distortion strains the crystal by up to 0.3%, which is averaged out in the structure that is given.", "Without a U, the gap in r²SCAN of a compound with moments on an open d shell can be several times too narrow."]}}